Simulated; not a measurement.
{"formula": "KPbBiSe3", "space_group": "P2_1/m", "property": "electric field gradients and quadrupole couplings", "method": {"name": "r²SCAN+rVV10", "program": "dft", "known_error": "In our tests on 74 crystals, 83 quadrupole couplings of various elements lay typically 10% from the measured ones, and within 25% four times in five, though small ones can be far off."}, "notes": ["The gradients are for atoms at rest. Vzz is the tensor's principal value of largest size. A coupling is the size of eQVzz/h, for the isotope's tabulated quadrupole moment Q (Stone, IAEA, INDC(NDS)-0833, 2021, and for Bi arXiv:2503.19488). A site's number counts its element's sites in the structure's order. The gradients are calculated with harder PAW data than usual, which can change the gradients at elements other than Bi by about a tenth.", "Spin–orbit coupling is left out, which can move the gradients at and beside Pb and Bi. In our tests it moved some heavy elements' by next to nothing, and Bi's in Bi₂Se₃ by over half.", "The remaining notes are on the crystal's structure and ground state.", "The ground state's two gaps alone don't show whether spin–orbit coupling has inverted the bands.", "Without spin–orbit coupling, the gap in r²SCAN+rVV10 of a compound of Pb, Bi or Po can be far wider than the real one, as it is in PbTe and Bi₂Te₃.", "With spin–orbit coupling a gap in r²SCAN+rVV10 is usually too narrow, unless the bands are inverted, so it needn't be nearer the real one than the gap without."], "caution": "Some of these results are doubtful; see the notes after them.", "values": {"sites": {"K": {"Vzz_1e21_V_per_m2": -1.19, "asymmetry": 0.01, "isotope": "39K", "quadrupole_coupling_size_MHz": 1.73, "highest_NQR_line_MHz": 0.864}, "Pb": {"Vzz_1e21_V_per_m2": -5.54, "asymmetry": 0.89}, "Bi": {"Vzz_1e21_V_per_m2": -1.85, "asymmetry": 0.98, "isotope": "209Bi", "quadrupole_coupling_size_MHz": 18.9, "highest_NQR_line_MHz": 2.89}, "Se1": {"Vzz_1e21_V_per_m2": 7.67, "asymmetry": 0.21}, "Se2": {"Vzz_1e21_V_per_m2": -7.65, "asymmetry": 0.02}, "Se3": {"Vzz_1e21_V_per_m2": -2.71, "asymmetry": 0.51}}}, "structure": {"cell": {"a": 7.968, "b": 4.275, "c": 10.51, "beta": 92.93}, "sites": [["K", "2e", 0.0828, 0.25, 0.1685], ["Pb", "2e", 0.7491, 0.25, 0.4943], ["Bi", "2e", 0.4171, 0.25, 0.8331], ["Se", "2e", 0.113, 0.25, 0.6605], ["Se", "2e", 0.4417, 0.25, 0.326], ["Se", "2e", 0.7193, 0.25, 0.0082]], "relaxed_in": "r²SCAN+rVV10", "starting_structure": "a calculated one from the Alexandria database"}, "ground_state": {"method": "r²SCAN+rVV10", "program": "dft", "energy_above_hull_meV_per_atom": 8, "magnetic_order": "none"}, "notes_on_the_results": {"notes": ["By Löwdin's projections, Bi's p orbital along the axis of Vzz holds 0.75 electrons, and the two across it 0.75 each on average. These counts move charge from anions to cations, so they compare only between sites with like neighbours, and to about 0.03 electron. In our tests an imbalance of under 0.2 electron followed the gradient poorly.", "Where the asymmetry is near 1, Vzz's sign and axis say little."]}, "run_times": {"this_property": ["r²SCAN+rVV10 single point with electric field gradients (12 atoms, 120 k-points, 800 eV cutoff): 21 s on 16 vCPUs (AMD EPYC).", "r²SCAN+rVV10 single point (12 atoms, 120 k-points): 10 s on 16 vCPUs (AMD EPYC).", "Together these used 8.3 vCPU-minutes."]}}